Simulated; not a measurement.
{"formula": "Y2RuCu3Ga4", "space_group": "P-4m2", "property": "Bader charges", "method": {"name": "r²SCAN, with Bader's analysis of the density", "program": "our DFT code", "known_error": "In our tests on over 100 crystals, our DFT code's and VASP's mean charges of an element differed by 0.01 e in the median, and by about 0.3 e at most, in perchlorates, where our DFT code's match a calculation with all the electrons."}, "notes": ["Sites are numbered by element in the order of the structure's list, and are given only where an element's atoms differ by 0.05 e or more.", "A Bader charge is not an oxidation state: in a salt it's usually smaller, and in an alloy it also counts how the atoms share the space.", "Our own script averages the atoms' charges, and gives any maximum of the density on a bond between two like atoms of a non-metal or metalloid to those atoms.", "Electrons between the atoms, as in an electride, count as an atom's unless the density has a maximum there."], "structure": {"cell": {"a": 4.045, "c": 10.33}, "sites": [["Y", "2g", 0, 0.5, 0.2536], ["Ru", "1a", 0, 0, 0], ["Cu", "1b", 0.5, 0.5, 0], ["Cu", "2g", 0, 0.5, 0.6342], ["Ga", "1c", 0.5, 0.5, 0.5], ["Ga", "1d", 0, 0, 0.5], ["Ga", "2g", 0, 0.5, 0.8654]], "relaxed_in": "r²SCAN", "starting_structure": "a calculated one from the Alexandria database"}, "values": {"mean_charges_e": {"Y": 1.75, "Ru": -0.81, "Cu": -0.62, "Ga": -0.21}, "charges_of_unlike_sites_e": {"Cu1": -0.3, "Cu2": -0.77, "Ga1": -0.15, "Ga2": -0.19, "Ga3": -0.25}, "mean_basin_volumes_Å3": {"Y": 15.7, "Ru": 20.8, "Cu": 16.4, "Ga": 17.0}}, "ground_state": {"method": "r²SCAN", "program": "our DFT code", "energy_above_hull_meV_per_atom": 15, "magnetic_order": "none"}, "run_times": {"this_property": ["Our DFT code, r²SCAN single point with Bader charges (10 atoms, 576 k-points): 61 s on 4 vCPUs (AMD EPYC)."]}}